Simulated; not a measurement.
{"series": "The ions of CrOₙBr2, in the gas", "what_changes": "the number of O ligands, n", "about": "These values are gathered from the members' own records, and the series may have further members that aren't given here. A pair of members is compared in the methods that have both. The methods disagree on it if two put it in opposite orders, each by more than any stated margin, and it's otherwise too close to tell if one is within that margin. Signs are counted likewise. A percentage is null where the mean size is within the margin. Agreement between methods doesn't show that they're right.", "quantities": [{"quantity": "the vertical ionisation energy, in eV", "methods_and_checks": ["Single points in PySCF, in a triple-zeta basis with diffuse functions (quadruple zeta for CCSD(T)), on ωB97X-D3(BJ) structures, with a shared spin–orbit shift and, unless the value is vertical, zero-point energy. A member may never have been made. The check that follows covers only the members that are marked as within it. On 24 measured vertical ionisation energies of transition metals' compounds (d⁰ and d¹⁰ halides and oxides, metallocenes and two carbonyls), ωB97M-V is off by a mean of 0.22 eV (2.3%), which passes the limit of 5% that was set beforehand, as do its trends."], "members": [{"member": "CrBr2", "note": "In ωB97M-V, CrBr2⁺ at the neutral's structure is a mixture of spins (⟨S²⟩ is 4.14, against 3.75 for a pure quartet), and no energy is corrected for that.", "ωB97M-V": 9.79, "PBE0-D3(BJ)": 9.45, "r²SCAN-D4": 9.08, "B2GP-PLYP-D3(BJ)": 9.95, "CCSD(T)": 9.59}, {"member": "CrOBr2", "note": "In ωB97M-V, CrOBr2⁺ at the neutral's structure is a mixture of spins (⟨S²⟩ is 1.39, against 0.75 for a pure doublet), and no energy is corrected for that. In the reference determinant of CCSD(T), CrOBr2 is a mixture of spins (⟨S²⟩ is 2.16, against 2.00 for a pure triplet), which makes CCSD(T) and B2GP-PLYP-D3(BJ) less sure.", "ωB97M-V": 10.41, "PBE0-D3(BJ)": 10.13, "r²SCAN-D4": 9.69, "B2GP-PLYP-D3(BJ)": 10.69, "CCSD(T)": 10.23}, {"member": "CrO2Br2", "note": "The double hybrid lies 0.72 eV outside the other functionals' range for this value. Either side may be wrong, as where one determinant describes a species badly. In the reference determinant of CCSD(T), CrO2Br2⁺ at the neutral's structure is a mixture of spins (⟨S²⟩ is 1.45, against 0.75 for a pure doublet), which makes CCSD(T) and B2GP-PLYP-D3(BJ) less sure.", "ωB97M-V": 10.93, "PBE0-D3(BJ)": 10.82, "r²SCAN-D4": 10.79, "B2GP-PLYP-D3(BJ)": 11.65, "CCSD(T)": 11.27}], "agreement": {"margin": 0.05, "all methods": {"on_each_member's_sign": {"agree": 3, "disagree": 0}, "on_each_pair's_order": {"agree": 3, "disagree": 0}}, "PBE0-D3(BJ) against ωB97M-V": {"on_each_member's_sign": {"agree": 3, "disagree": 0}, "on_each_pair's_order": {"agree": 3, "disagree": 0}, "mean_difference": -0.243, "mean_absolute_difference_as_percent_of_the_mean_size": 2.3, "mean_absolute_difference_in_changes_between_members_as_percent_of_their_mean_size": 20.2}, "r²SCAN-D4 against ωB97M-V": {"on_each_member's_sign": {"agree": 3, "disagree": 0}, "on_each_pair's_order": {"agree": 3, "disagree": 0}, "mean_difference": -0.523, "mean_absolute_difference_as_percent_of_the_mean_size": 5.0, "mean_absolute_difference_in_changes_between_members_as_percent_of_their_mean_size": 50.9}, "B2GP-PLYP-D3(BJ) against ωB97M-V": {"on_each_member's_sign": {"agree": 3, "disagree": 0}, "on_each_pair's_order": {"agree": 3, "disagree": 0}, "mean_difference": 0.387, "mean_absolute_difference_as_percent_of_the_mean_size": 3.7, "mean_absolute_difference_in_changes_between_members_as_percent_of_their_mean_size": 49.1}, "CCSD(T) against ωB97M-V": {"on_each_member's_sign": {"agree": 3, "disagree": 0}, "on_each_pair's_order": {"agree": 3, "disagree": 0}, "mean_difference": -0.0133, "mean_absolute_difference_as_percent_of_the_mean_size": 2.3, "mean_absolute_difference_in_changes_between_members_as_percent_of_their_mean_size": 47.4}}}, {"quantity": "the adiabatic ionisation energy, in eV", "methods_and_checks": ["Single points in PySCF, in a triple-zeta basis with diffuse functions (quadruple zeta for CCSD(T)), on ωB97X-D3(BJ) structures, with a shared spin–orbit shift and, unless the value is vertical, zero-point energy. A member may never have been made. Each ion has the lowest form that any start reached. Other isomers weren't searched for, and may lie lower. The check that follows covers only the members that are marked as within it. On 23 measured adiabatic ionisation energies of transition metals' compounds (small oxides, carbonyls, Cp compounds and three monofluorides), ωB97M-V is off by a mean of 0.22 eV (2.9%), which passes the limit of 5% that was set beforehand, as do its trends."], "members": [{"member": "CrBr2", "note": "In the reference determinant of B2GP-PLYP-D3(BJ), CrBr2⁺ is a mixture of spins (⟨S²⟩ is 4.09, against 3.75 for a pure quartet), which makes B2GP-PLYP-D3(BJ) less sure.", "ωB97M-V": 9.57, "PBE0-D3(BJ)": 9.35, "r²SCAN-D4": 9.01, "B2GP-PLYP-D3(BJ)": 9.26, "CCSD(T)": 9.37}, {"member": "CrOBr2", "note": "In the reference determinant of CCSD(T), CrOBr2 is a mixture of spins (⟨S²⟩ is 2.16, against 2.00 for a pure triplet), which makes CCSD(T) and B2GP-PLYP-D3(BJ) less sure. In ωB97M-V, CrOBr2⁺ is a mixture of spins (⟨S²⟩ is 0.98, against 0.75 for a pure doublet), and no energy is corrected for that.", "ωB97M-V": 10.35, "PBE0-D3(BJ)": 10.13, "r²SCAN-D4": 9.63, "B2GP-PLYP-D3(BJ)": 10.58, "CCSD(T)": 10.11}, {"member": "CrO2Br2", "note": "CrO2Br2⁺ has 1 new O–Br contact at a bonding distance (1.80 Å). So this value isn't comparable with an intact ion's. ωB97M-V is 0.68 eV from CCSD(T) for this value, so the main value is unsure. CCSD(T) is unsure, since its triples move it by 0.88 eV for this value. Its own record has more doubts.", "ωB97M-V": 10.64, "PBE0-D3(BJ)": 10.67, "r²SCAN-D4": 11.11, "CCSD(T)": 11.32}]}, {"quantity": "the adiabatic electron affinity, in eV", "methods_and_checks": ["Single points in PySCF, in a triple-zeta basis with diffuse functions (quadruple zeta for CCSD(T)), on ωB97X-D3(BJ) structures, with a shared spin–orbit shift and, unless the value is vertical, zero-point energy. A member may never have been made. Each ion has the lowest form that any start reached. Other isomers weren't searched for, and may lie lower. The check that follows covers only the members that are marked as within it. On 36 measured adiabatic electron affinities of transition metals' compounds (mostly oxides and carbonyls, with only two halides), ωB97M-V is off by a mean of 0.20 eV (9.8%), which passes the limit of 12% that was set beforehand, as do its trends."], "members": [{"member": "CrBr2", "ωB97M-V": 2.75, "PBE0-D3(BJ)": 2.76, "r²SCAN-D4": 2.72, "B2GP-PLYP-D3(BJ)": 2.8, "CCSD(T)": 2.72}, {"member": "CrOBr2", "note": "In the reference determinant of CCSD(T), CrOBr2 is a mixture of spins (⟨S²⟩ is 2.16, against 2.00 for a pure triplet), which makes CCSD(T) and B2GP-PLYP-D3(BJ) less sure.", "ωB97M-V": 3.19, "PBE0-D3(BJ)": 3.01, "r²SCAN-D4": 2.69, "B2GP-PLYP-D3(BJ)": 2.88, "CCSD(T)": 2.89}, {"member": "CrO2Br2", "note": "ωB97M-V is 0.59 eV from CCSD(T) for this value, so the main value is unsure. CCSD(T) is unsure, since its triples move it by 0.80 eV for this value. Its own record has more doubts.", "ωB97M-V": 4.25, "PBE0-D3(BJ)": 3.99, "r²SCAN-D4": 3.54, "CCSD(T)": 3.66}]}, {"quantity": "the peak of the total cross section for ionisation by electrons, in Å²", "methods_and_checks": ["The binary-encounter-Bethe (BEB) model, on PySCF's Hartree–Fock orbitals with its threshold moved to DFT's ionisation energy, or on G₀W₀'s levels from ωB97X-D3(BJ). Both have core potentials beyond Ne. On 1 measured peak cross section of a transition metal's compound, BEB on Hartree–Fock's levels is off by 0.30 Å² (2.0%), but that is too few to judge."], "members": [{"member": "CrBr2", "BEB on Hartree–Fock's levels": 11.2, "BEB on G₀W₀'s levels": 12.0}, {"member": "CrOBr2", "note": "In the reference determinant of CCSD(T), CrOBr2 is a mixture of spins (⟨S²⟩ is 2.16, against 2.00 for a pure triplet), which makes CCSD(T) and B2GP-PLYP-D3(BJ) less sure.", "BEB on Hartree–Fock's levels": 11.5, "BEB on G₀W₀'s levels": 12.8}, {"member": "CrO2Br2", "BEB on Hartree–Fock's levels": 12.0, "BEB on G₀W₀'s levels": 14.0}], "agreement": {"BEB on G₀W₀'s levels against BEB on Hartree–Fock's levels": {"on_each_member's_sign": {"agree": 3, "disagree": 0}, "on_each_pair's_order": {"agree": 3, "disagree": 0}, "mean_difference": 1.37, "mean_absolute_difference_as_percent_of_the_mean_size": 11.8, "mean_absolute_difference_in_changes_between_members_as_percent_of_their_mean_size": 150.0}}}, {"quantity": "the mean static electronic polarisability, in Å³", "methods_and_checks": ["ωB97M-V without its VV10 term, in PySCF, with all electrons in x2c-TZVPPall and diffuse functions. The polarisability is the electronic part alone, from the dipole in small static fields. The check that follows covers only the members that are marked as within it. On 16 measured polarisabilities (of hydrides, halides, three metallocenes and OsO4), ωB97M-V is off by a mean of 0.31 Å³ (3.6%), which passes the limit of 6% that was set beforehand, as do its trends."], "members": [{"member": "CrBr2", "ωB97M-V": 11.5}, {"member": "CrOBr2", "note": "In the reference determinant of CCSD(T), CrOBr2 is a mixture of spins (⟨S²⟩ is 2.16, against 2.00 for a pure triplet), which makes CCSD(T) and B2GP-PLYP-D3(BJ) less sure.", "ωB97M-V": 11.9}, {"member": "CrO2Br2", "ωB97M-V": 12.6}]}]}